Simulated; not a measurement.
{"formula": "Sr2MnWO6", "space_group": "P2_1/c", "property": "band gap", "method": {"name": "HSE06, without phonons or spin–orbit coupling, but for the values that name the coupling", "program": "dft", "known_error": "In our tests on 44 magnetic insulators of 3d metals, HSE06 missed the measured gap, mostly an edge of absorption, by 0.7 eV on average, and was usually too wide."}, "notes": ["Whether the gap is direct is judged in the zone of the magnetic cell, which is twice as large as the crystal's primitive cell and folds its bands.", "Excitations within a partly filled d shell can absorb light far below this gap.", "That is with the moments along c, and is only an estimate, since a magnet's band edges may be other states in the two methods.", "The remaining notes are on the crystal's structure and ground state.", "r²SCAN+U can choose the wrong magnetic order, or give one to a crystal that really has none."], "caution": "The crystal's structure or ground state is in some doubt; see the notes after the results.", "structure": {"cell": {"a": 5.679, "b": 5.694, "c": 9.819, "beta": 125.24}, "sites": [["Sr", "4e", 0.2543, 0.028, 0.7495], ["Mn", "2a", 0, 0, 0], ["W", "2d", 0.5, 0, 0.5], ["O", "4e", 0.2006, 0.0134, 0.2649], ["O", "4e", 0.2664, 0.7039, 0.0326], ["O", "4e", 0.3334, 0.2321, 0.0347]], "relaxed_in": "r²SCAN+U (U = 1.7 eV on Mn and 3 eV on W)", "starting_structure": "a measured one from the Crystallography Open Database"}, "values": {"band_gap_eV": 3.08, "gap_type": "indirect, but nearly direct", "least_direct_gap_eV": 3.1, "band_gap_with_spin_orbit_eV": 3.02, "sizes_of_the_largest_moments_within_atomic_spheres_μB": {"Mn": 4.22}}, "measured": ["Measured: ordered moment 4.54 μB (for Mn, 2.4 K, neutron powder diffraction)."], "ground_state": {"method": "r²SCAN+U", "program": "dft", "energy_above_hull_meV_per_atom": 0, "band_gap_eV": 2.26, "band_gap_with_spin_orbit_eV": 2.2, "magnetic_order": "antiferromagnetic"}, "notes_on_the_results": {"notes": ["The gap with spin–orbit coupling is HSE06's, less the 0.06 eV that the coupling takes from the gap in r²SCAN+U on this structure.", "The remaining notes are on the crystal's structure and ground state.", "In rougher runs, whose k-points may differ, another magnetic order has nearly the lowest one's energy, and a gap in r²SCAN+U that is about 0.4 eV narrower."]}, "run_times": {"this_property": ["HSE06 single point with band energies (40 atoms, 18 k-points, bands at 5 k-points, spin-polarised): 5.9 min on 32 vCPUs (AMD EPYC)."]}}